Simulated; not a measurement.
{"formula": "CsCr3V2Se8", "space_group": "C2/m", "property": "effective masses", "method": {"name": "r²SCAN without spin–orbit coupling or phonons, as the bare bands' conductivity masses, averaged over each edge's carriers at 300 K", "program": "The DFT code and BoltzTraP2 26.3.1", "known_error": "We have no test on magnets, whose masses depend strongly on the functional."}, "notes": ["A carrier's mass is the harmonic mean over directions.", "The distance to the next band is the least at one k-point, among the states within 0.1 eV of the edge.", "The moments are held in their order, which a real crystal may have lost at 300 K. Another order, even of nearly the same energy, can halve or double a heavy mass.", "The remaining notes are on the crystal's structure and ground state.", "r²SCAN can choose the wrong magnetic order, or give one to a crystal that really has none."], "caution": "Some of these results are doubtful; see the notes after them.", "structure": {"cell": {"a": 19.127, "b": 3.71, "c": 9.047, "beta": 105.6}, "sites": [["Cs", "2a", 0, 0, 0], ["Cr", "2d", 0, 0.5, 0.5], ["Cr", "4i", 0.1614, 0, 0.4882], ["V", "4i", 0.2122, 0, 0.8526], ["Se", "4i", 0.0764, 0, 0.6547], ["Se", "4i", 0.2593, 0, 0.3364], ["Se", "4i", 0.3359, 0, 0.012], ["Se", "4i", 0.4108, 0, 0.6637]], "relaxed_in": "r²SCAN", "starting_structure": "a calculated one, made by putting other elements into a structure from the Materials Project or the Crystallography Open Database and relaxing it with the learned potential PET-OMat"}, "values": {"electron_mass_mₑ": 1.8, "electron_masses_by_direction_mₑ": {"at 3° from [10−1]": 0.95, "at 25° from the normal to the ab plane": 2.6, "along b": 3.7}, "electron_density_of_states_mass_mₑ": 1.5, "effective_density_of_conduction_states_at_300_K_per_cm3": 4.4e+19, "distance_to_the_next_conduction_band_of_its_spin_eV": 0.04, "hole_mass_mₑ": 0.99, "hole_masses_by_direction_mₑ": {"at 3° from [10−1]": 0.49, "along b": 1.2, "at 25° from the normal to the ab plane": 5.5}, "hole_density_of_states_mass_mₑ": 1.7, "effective_density_of_valence_states_at_300_K_per_cm3": 5.4e+19, "distance_to_the_next_valence_band_of_its_spin_eV": 0.09}, "ground_state": {"method": "r²SCAN", "program": "dft", "energy_above_hull_meV_per_atom": 0, "magnetic_order": "antiferromagnetic", "kind_of_order_is_decided_in_this_method": false}, "notes_on_the_results": {"notes": ["The real crystal may be a metal, without these band edges.", "The magnetic cell is twice as large as the crystal's primitive cell. That folds the bands, so the next band can be the same one, brought from another wavevector.", "The remaining notes are on the crystal's structure and ground state.", "The magnetic order is undecided, since the lowest states are too close to rank with confidence.", "The gap depends on the order: in r²SCAN and on the same k-points, another state, with a net moment of 13.0 μB per formula unit, has a gap that is 0.09 eV narrower.", "Without a U, the gap in r²SCAN of a compound with moments on an open d shell can be several times too narrow."]}, "run_times": {"this_property": ["r²SCAN single point with band energies, 7 runs (28 atoms, 75 k-points, spin-polarised): from 57 s (bands at 1 k-point) to 7.4 min (bands at 320 k-points) on 16 vCPUs (Intel Xeon), summing to 31 min.", "BoltzTraP2, band interpolation and Boltzmann transport (28 atoms, 16 bands, 553 irreducible k-points): 18 s on 4 vCPUs (Intel Xeon).", "Together these used 8.2 vCPU-hours."]}}